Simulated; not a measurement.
{"formula": "C8H16N2O12Se2V2", "space_group": "P-1", "property": "Bader charges", "method": {"name": "r²SCAN+rVV10, with Bader's analysis of the density", "program": "our DFT code", "known_error": "In our tests on over 100 crystals, our DFT code's and VASP's mean charges of an element differed by 0.01 e in the median, and by about 0.3 e at most, in perchlorates, where our DFT code's match a calculation with all the electrons."}, "notes": ["Sites are numbered by element in the order of the structure's list, and are given only where an element's atoms differ by 0.05 e or more.", "A Bader charge is not an oxidation state: in a salt it's usually smaller, and in an alloy it also counts how the atoms share the space.", "Our own script averages the atoms' charges, and gives any maximum of the density on a bond between two like atoms of a non-metal or metalloid to those atoms.", "The remaining notes are on the crystal's structure and ground state.", "Without a U, the gap in r²SCAN+rVV10 of a compound with moments on an open d shell can be several times too narrow.", "r²SCAN+rVV10 can choose the wrong magnetic order, or give one to a crystal that really has none."], "values": {"mean_charges_e": {"N": -1.09, "H": 0.15, "V": 2.12, "C": 0.62, "O": -1.13, "Se": 2.08}, "charges_of_unlike_sites_e": {"H1": 0.1, "H2": 0.09, "H3": 0.1, "H4": 0.14, "H5": 0.5, "H6": 0.09, "H7": 0.11, "H8": 0.09, "C1": 0.23, "C2": 0.25, "C3": 0.27, "C4": 1.72, "O1": -1.15, "O2": -1.13, "O3": -0.87, "O4": -1.16, "O5": -1.26, "O6": -1.25}, "mean_basin_volumes_Å3": {"N": 8.5, "H": 5.3, "V": 7.3, "C": 7.6, "O": 15.4, "Se": 16.5}}, "structure": {"cell": {"a": 6.232, "b": 7.753, "c": 9.117, "alpha": 89.44, "beta": 105.49, "gamma": 105.82}, "sites": [["N", "2i", 0.0977, 0.0277, 0.1654], ["H", "2i", 0.0207, 0.1533, 0.6796], ["H", "2i", 0.0267, 0.7633, 0.0794], ["H", "2i", 0.0708, 0.08, 0.3841], ["H", "2i", 0.1508, 0.8348, 0.8464], ["H", "2i", 0.2196, 0.152, 0.1774], ["H", "2i", 0.2826, 0.967, 0.3792], ["H", "2i", 0.2637, 0.067, 0.9055], ["H", "2i", 0.3245, 0.8861, 0.1287], ["V", "2i", 0.3284, 0.6101, 0.7056], ["C", "2i", 0.108, 0.9752, 0.3247], ["C", "2i", 0.1322, 0.9437, 0.9116], ["C", "2i", 0.1488, 0.8931, 0.0739], ["C", "2i", 0.4762, 0.4025, 0.9712], ["O", "2i", 0.0271, 0.5233, 0.7538], ["O", "2i", 0.2297, 0.4421, 0.5248], ["O", "2i", 0.3216, 0.8009, 0.639], ["O", "2i", 0.3384, 0.3712, 0.277], ["O", "2i", 0.3788, 0.3607, 0.8334], ["O", "2i", 0.4604, 0.7028, 0.9301], ["Se", "2i", 0.2517, 0.5312, 0.3553]], "relaxed_in": "r²SCAN+rVV10", "starting_structure": "a measured one from the Crystallography Open Database"}, "ground_state": {"method": "r²SCAN+rVV10", "program": "our DFT code", "energy_above_hull_meV_per_atom": 217, "magnetic_order": "antiferromagnetic"}, "notes_on_the_results": {"notes": ["The basins leave out 3% of the cell, where the density is under 0.001 electrons per bohr³."]}, "run_times": {"this_property": ["Our DFT code, r²SCAN+rVV10 single point with Bader charges (84 atoms, 48 k-points, spin-polarised): 2.1 min on 16 vCPUs (AMD EPYC)."]}}